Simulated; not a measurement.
{"formula": "Zn0.875Cr0.125O", "space_group": "P6_3mc", "property": "random alloy", "of": {"alloy": "Zn1-xCrxO", "x": 0.125}, "method": {"name": "r²SCAN on a special quasirandom cell of 64 atoms, at 0 K and without the entropy of mixing", "program": "The DFT code, and icet 4.0 for the arrangement", "known_error": "We have no test on such alloys, and in our tests on eight alloys of two metals, the mixing energy missed the measured or fitted one by 17 meV per atom on average, and by 48 in Cu–Au."}, "notes": ["The cell's spins were started in the antiferromagnetic order that was found for CrO. No other start was tried, so a lower state may exist, and a real alloy's spins may be disordered. The mixing energy is taken from each end member's own lowest state, which for ZnO has no moments.", "In our tests on metals, r²SCAN made strong magnets' moments 14% too large on average, and gave moments to many that have no magnetic order, which can also shift a mixing energy.", "Without a U, r²SCAN's gap in a compound with moments on an open d shell can be several times too narrow, or missing.", "The cell holds only 4 Cr atoms, so it is a rough stand-in for a random alloy.", "The distances are means over each shared site's 4 nearest atoms."], "caution": "Some of these results are doubtful; see the notes after them.", "values": {"mixing_energy_meV_per_atom": 32.4, "interaction_parameter_eV_per_shared_site": 0.593, "formation_energy_eV_per_atom": -1.601, "net_spin_moment_μB_per_atom": null, "mean_sizes_of_spin_moments_in_atomic_spheres_μB": {"Cr": 2.79}, "density_g_per_cm3": 5.62, "volume_Å3_per_atom": 11.77, "volume_above_vegards_law_percent": 0.6, "mean_nearest_neighbour_distances_Å": {"Zn–O": 1.98, "Cr–O": 2.04}}, "structure": {"cell": {"a": 3.3, "c": 4.994}, "sites": [[{"Zn": 0.875, "Cr": 0.125}, "2b", "1/3", "2/3", 0], ["O", "2b", "1/3", "2/3", 0.4]], "relaxed_in": "r²SCAN", "starting_structure": "one between the relaxed ZnO and CrO, both begun in the structure of ZnO, which is a measured one from the Crystallography Open Database"}, "ground_state": {"method": "r²SCAN", "program": "dft", "energy_above_hull_meV_per_atom": 125}, "notes_on_the_results": {"notes": ["The cell has no gap in r²SCAN, so HSE06 wasn't run.", "CrO relaxes far from this structure, into space group Pc, and the mixing energy and Vegard's law are taken from that form.", "By a learned potential, CrO would distort in this structure and gain 3 meV per atom. Its energy and volume leave that out, while the alloy's cell was free to distort, so the mixing energy may be too low, and the departure from Vegard's law may be the distortion's.", "Among measured and predicted phases the hull is of ZnO (P6_3mc), ZnCr2O4 (Fd-3m) and Zn, and lies 93 meV per atom below those end members.", "The mixing energy takes the end members on the cell's own k-points, and would be 32.4 meV per atom with them on their usual meshes. In our tests on small cells of metals, the k-points left errors of up to 4 meV per atom in the mixing energy.", "The cell's net moment of 0.12 μB per atom doesn't count as a value, since it depends on how this one arrangement shares the atoms between the two directions of spin.", "The structure is the supercell's average, in ZnO's symmetry, and the atoms lie up to 0.42 Å from its sites. A learned potential took the relaxation's first steps, and DFT finished it.", "The formation energy is relative to antiferromagnetic bcc Cr, hcp Zn and O₂ molecules."]}, "run_times": {"this_property": ["r²SCAN single point, 2 runs (4 atoms): 5 s (1,008 k-points) and 6 s (245 k-points, spin-polarised) on 4 vCPUs (Intel Xeon).", "r²SCAN relaxation (4 atoms, 245 k-points, 4 steps): 5 s on 4 vCPUs (Intel Xeon).", "r²SCAN single point with band energies, 2 runs (4 atoms, 245 k-points): 4 s (bands at 3 k-points) and 6 s (bands at 125 k-points) on 4 vCPUs (Intel Xeon).", "The learned potential PET-OMat, first guess at the structure, which DFT may not use (4 atoms): 12 s on 4 vCPUs (AMD EPYC).", "r²SCAN single point, 26 runs: from 5 s (4 atoms, 405 k-points, spin-polarised, light settings) to 22 s (4 atoms, 2,304 k-points) on 4 vCPUs (AMD EPYC), summing to 4.0 min.", "r²SCAN single point, 21 runs (spin-polarised): from 9 s (16 atoms, 180 k-points, light settings) to 6.4 min (64 atoms, 144 k-points) on 16 vCPUs (AMD EPYC), summing to 18 min.", "r²SCAN relaxation, 2 runs (4 atoms, spin-polarised): 20 s (847 k-points, 8 steps) and 20 s (1,008 k-points, 6 steps) on 4 vCPUs (AMD EPYC).", "r²SCAN relaxation, 20 runs (spin-polarised): from 8 s (8 atoms, 420 k-points, 2 steps) to 5.0 min (64 atoms, 36 k-points, 6 steps) on 16 vCPUs (AMD EPYC), summing to 12 min.", "r²SCAN single point with band energies, 2 runs (16 atoms, 1,296 k-points, spin-polarised): 57 s (bands at 26 k-points) and 76 s (bands at 223 k-points) on 16 vCPUs (AMD EPYC).", "The learned potential PET-OMat, relaxations of the shaken end members, with the choice of their supercell (64 atoms): 2.5 min on 4 vCPUs (AMD EPYC).", "icet and the learned potential PET-OMat, search for a special quasirandom structure, and its relaxation to start DFT from (64 atoms): 2.2 min on 4 vCPUs (AMD EPYC).", "r²SCAN relaxation, unconverged (64 atoms, 36 k-points, spin-polarised, 6 steps): 7.1 min on 16 vCPUs (AMD EPYC).", "Together these used 11 vCPU-hours.", "Its runs, timed or not, include those on its pure end members."]}}